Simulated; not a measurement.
{"formula": "K2MoCl2F4", "space_group": "C2/m", "property": "electric field gradients and quadrupole couplings", "method": {"name": "r²SCAN+U (U = 2.7 eV on Mo)", "program": "dft", "known_error": "In our tests on 74 crystals, none a known magnet or with a U, 83 quadrupole couplings lay typically 10% from the measured ones, but small ones can be far off, and in four salts with nearly degenerate d orbitals Fe's Mössbauer splittings were mostly 1.6 to 3 times too large."}, "notes": ["The gradients are for atoms at rest. Vzz is the tensor's principal value of largest size. A coupling is the size of eQVzz/h, for the isotope's tabulated quadrupole moment Q (Stone, IAEA, INDC(NDS)-0833, 2021).", "The gradients are those of the magnetic state, whose order, uneven filling of the orbitals or slight distortion can give a site a gradient or an asymmetry that the structure's symmetry forbids. Where it makes a site's atoms differ, the largest is given. An NQR line leaves out the hyperfine field of that order, which would split it.", "The remaining notes are on the crystal's structure and ground state.", "The gap in r²SCAN+U may be too narrow, but a U on Mo or W can also open a gap in a crystal that is really a metal.", "r²SCAN+U can choose the wrong magnetic order, or give one to a crystal that really has none."], "caution": "Some of these results are doubtful; see the notes after them.", "structure": {"cell": {"a": 11.187, "b": 5.874, "c": 7.429, "beta": 110.65}, "sites": [["K", "4i", 0.2559, 0, 0.7833], ["Mo", "2a", 0, 0, 0], ["Cl", "4i", 0.1588, 0, 0.3254], ["F", "8j", 0.0993, 0.2307, 0.9295]], "relaxed_in": "r²SCAN+U (U = 2.7 eV on Mo)", "starting_structure": "a calculated one, made by putting other elements into a structure from the Materials Project or the Crystallography Open Database and relaxing it with the learned potential PET-OMat"}, "values": {"sites": {"K": {"Vzz_1e21_V_per_m2": 1.18, "asymmetry": 0.09, "isotope": "39K", "quadrupole_coupling_size_MHz": 1.73, "highest_NQR_line_MHz": 0.864}, "Mo": {"Vzz_1e21_V_per_m2": -6.95, "asymmetry": 0.36, "isotope": "95Mo", "quadrupole_coupling_size_MHz": 3.7, "highest_NQR_line_MHz": 1.08}, "Cl": {"Vzz_1e21_V_per_m2": 11.8, "asymmetry": 0.11, "Vzz_axis": "towards a neighbouring Mo", "isotope": "35Cl", "quadrupole_coupling_size_MHz": 23.3, "highest_NQR_line_MHz": 11.7}, "F": {"Vzz_1e21_V_per_m2": 6.86, "asymmetry": 0.92}}}, "ground_state": {"method": "r²SCAN+U", "program": "dft", "energy_above_hull_meV_per_atom": 0, "magnetic_order": "ferromagnetic", "kind_of_order_is_decided_in_this_method": false}, "notes_on_the_results": {"notes": ["By Löwdin's projections, Cl's p orbital along the axis of Vzz holds 1.72 electrons, and the two across it 1.94 each on average. These counts move charge from anions to cations, so they compare only between sites with like neighbours, and to about 0.03 electron. In our tests such counts followed large changes of a gradient, but not always those of about 10%.", "Where the asymmetry is near 1, Vzz's sign and axis say little.", "The remaining notes are on the crystal's structure and ground state.", "The crystal's relaxation moved far from the starting structure.", "The magnetic order is undecided, since the lowest states are too close to rank with confidence.", "The gap depends on the order: in r²SCAN+U and on the same k-points, another state, with opposed spins and no net moment, has a gap that is 0.06 eV wider.", "The electrons with a U may settle in several states, and this is the lowest that a search found in this cell."]}, "run_times": {"this_property": ["r²SCAN+U single point with electric field gradients (9 atoms, 200 k-points, spin-polarised): 20 s on 16 vCPUs (Intel Xeon).", "r²SCAN+U single point (9 atoms, 200 k-points, spin-polarised): 28 s on 16 vCPUs (Intel Xeon).", "Together these used 13 vCPU-minutes."]}}